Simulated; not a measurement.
{"formula": "Tl3PbCu2F9", "space_group": "C2", "property": "orbital make-up of the electronic states", "method": {"name": "r²SCAN+U (U = 3 eV on Cu), with Löwdin's projections of the states", "program": "our DFT code", "known_error": "In our tests on eleven compounds of Cr to Ni, VASP's U, which acts on other orbitals than our DFT code's, gave the d states 1 to 9 points more of the valence edge, in one made the lowest empty state another band's, and moved the d states' centre up by up to 0.4 eV and the anion's p down by up to 0.6 in the five where those were compared, while another choice of orbitals often changes a share by 10 to 60% of itself."}, "notes": ["Our DFT code projects the states on free atoms' orbitals, made orthogonal by Löwdin's method, and our own script averages over energy, so counts and shares are approximate.", "A shell's centre is the mean energy of the middle 80% of its filled states, over all its element's atoms, and its marks are the means around their 10% and 90% points. Its count includes its share of the bonds, so a formally empty shell has one too.", "What a shell has below the lowest energy that is counted, as in the 2s bands of N, O and F, is left out, so its count can be short.", "Energies are from the valence-band top, and states are counted down to −12 eV, or −17 for Tl 6s and Pb 6s. A shell may have gaps between its marks, so its centre is a mean and needn't be a level. Weight in a distant band can pull a mark far out, and the centre too.", "The U lowers the filled states of the shell that it acts on and raises the empty ones, so these figures depend on its size.", "The shares of the highest filled and the lowest empty state are means over any states that are degenerate with them. Those within 0.3 eV can differ, since a flatter band nearby can outweigh that state.", "The rest of the states lies in shells that aren't named, such as most elements' outer s, or in no orbital, as between the atoms. Most metals' empty p shells aren't projected on, so their neighbours' counts and shares take in part of that weight.", "These states are calculated without spin–orbit coupling, which would split Pb 6p and Tl 6p.", "The remaining notes are on the crystal's structure and ground state.", "In our tests on five chlorides and bromides, the gap in r²SCAN with a U was up to 1.5 eV too narrow. We have tested no fluoride, whose gap may be several eV too narrow.", "r²SCAN+U can choose the wrong magnetic order, or give one to a crystal that really has none.", "Where Cu is beyond divalent, the gap and the moments can be false: r²SCAN with a U gave both to LaCuO₃, whose films are paramagnetic metals (Wang et al., arXiv:2504.07369, 2025).", "With a U, an order of the d orbitals can distort a crystal far more than it really does."], "caution": "The crystal's structure or ground state is in some doubt; see the notes after the results.", "structure": {"cell": {"a": 10.314, "b": 6.149, "c": 7.795, "beta": 93.24}, "sites": [["Tl", "2a", 0, 0, 0], ["Tl", "4c", 0.1656, 0.4738, 0.7083], ["Pb", "2b", 0, 0.9761, 0.5], ["Cu", "4c", 0.1607, 0.4916, 0.1551], ["F", "2a", 0, 0.4797, 0], ["F", "4c", 0.0772, 0.2545, 0.3356], ["F", "4c", 0.0884, 0.7293, 0.2685], ["F", "4c", 0.1807, 0.0297, 0.7044], ["F", "4c", 0.2375, 0.2763, 0.0202]], "relaxed_in": "r²SCAN+U (U = 3 eV on Cu)", "starting_structure": "a calculated one from the Alexandria database"}, "values": {"filled_shells": {"Tl 6s": {"electrons_per_atom": 1.9, "centre_eV": -2.2, "lower_mark_eV": -4.9, "upper_mark_eV": -0.5}, "Tl 6p": {"electrons_per_atom": 0.5, "centre_eV": -3.09, "lower_mark_eV": -5.1, "upper_mark_eV": -1.2}, "Pb 6s": {"electrons_per_atom": 1.8, "centre_eV": -4.54, "lower_mark_eV": -7.0, "upper_mark_eV": -0.2}, "Pb 6p": {"electrons_per_atom": 0.7, "centre_eV": -3.61, "lower_mark_eV": -5.2, "upper_mark_eV": -1.1}, "Cu 3d": {"electrons_per_atom": 9.1, "centre_eV": -3.04, "lower_mark_eV": -5.4, "upper_mark_eV": -1.2}, "F 2p": {"electrons_per_atom": 5.7, "centre_eV": -2.9, "lower_mark_eV": -5.0, "upper_mark_eV": -1.3}}, "shares_within_0.3_eV_of_the_valence_band_top_percent": {"F 2p": 50, "Pb 6s": 20, "Cu 3d": 19, "Tl 6s": 6, "Pb 6p": 2, "Tl 6p": 1, "the rest": 2}, "shares_within_0.3_eV_of_the_conduction_band_bottom_percent": {"Cu 3d": 75, "F 2p": 18, "Pb 6p": 2, "Tl 6p": 1, "Pb 6s": 1, "the rest": 4}, "shares_of_the_highest_filled_state_percent": {"F 2p": 51, "Cu 3d": 25, "Pb 6s": 17, "Pb 6p": 2, "Tl 6s": 1, "Tl 6p": 1, "the rest": 2}, "shares_of_the_lowest_empty_state_percent": {"Cu 3d": 77, "F 2p": 16, "Pb 6p": 2, "Tl 6p": 1, "the rest": 4}}, "ground_state": {"method": "r²SCAN+U", "program": "our DFT code", "energy_above_hull_meV_per_atom": 26, "magnetic_order": "antiferromagnetic"}, "notes_on_the_results": {"notes": ["The remaining notes are on the crystal's structure and ground state.", "The crystal's relaxation began in space group P-3m1 with 15 atoms in the primitive cell, and didn't keep that symmetry.", "The electrons with a U may settle in several states, and this is the lowest that a search found in this cell."]}, "run_times": {"this_property": ["Our DFT code, r²SCAN+U single point with density of states (30 atoms, 48 k-points, 378-point k-mesh for the density of states, spin-polarised): 10 min on 16 vCPUs (Intel Xeon)."]}}